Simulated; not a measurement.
{"property": "how strain changes a point defect's energies", "host": "bcc Nb", "formula": "Nb", "defect": "Be on a site of Nb", "symbol": "Be_Nb", "method": "Plane-wave PAW DFT, in a supercell of 128 sites with 6×6×6 k-points, Methfessel–Paxton smearing of 0.2 eV and the defect's own symmetry, at 0 K and without vibrations, dispersion or spin–orbit coupling. It started on that site and was rattled and relaxed, and no other site was searched. PBEsol relaxed the atoms to 0.005 eV/Å without strain, and to 0.01 at each strain of the series. r²SCAN and RPBE each moved the atoms again, without strain. Each method has its own lattice and elastic constants, and its cutoff's middle is 390 eV in PBEsol, 450 eV in r²SCAN and 390 eV in RPBE. Each relaxed cell was searched for lower electronic states of that symmetry. A strained one starts from the unstrained structure and magnetic order, so another form may come lower under strain. Dipoles come from the stress less the perfect supercell's, averaged over the defect's own symmetry.", "known_error": "On about 4×4×4 k-points the main method (PBEsol, or RPBE in Fe, Co and Ni) missed 63 measured volumes of solutes and vacancies in elemental metals by just over 25% of their mean size on average, with every clear sign right, which narrowly fails a mark that was set beforehand. It was worst in iron and for both vacancies that were checked, whose contractions came out about twice the measured ones. No compound was checked. The series' departures from straight lines depend on the k-mesh, and are unsure.", "definitions": "Strain and stress are positive in tension. The conventional cell's a lies along x and its b in the plane of x and y, and tensors are listed as xx, yy, zz, yz, xz and xy. The elastic dipole is minus the formation energy's slope in the strain, with the atoms' chemical potentials fixed. The relaxation volume is that energy's slope in the pressure, where 1 Å³ is 6.24 meV/GPa. It's the crystal's change of volume at a fixed number of sites. An atom's listed neighbours are only its nearest, and may leave out bonds that are over about a tenth longer. Under biaxial strain the crystal is a film on the named plane with a free face, and under uniaxial stress a bar along the named direction with free sides, both by linear elasticity.", "notes": ["PBEsol's C44 for niobium is about half the measured one.", "At some strains the program doubted the state or energy of the defect (unfinished search for lower states)."], "host_crystal": {"space_group": "Im-3m", "a_b_c_Å": {"PBEsol": [3.271, 3.271, 3.271], "r²SCAN": [3.303, 3.303, 3.303], "RPBE": [3.329, 3.329, 3.329]}, "volume_per_atom_Å3": {"PBEsol": 17.51, "r²SCAN": 18.02, "RPBE": 18.45}, "bulk_modulus_GPa": {"PBEsol": 182, "r²SCAN": 175, "RPBE": 163}, "elastic_constants_in_PBEsol_GPa": {"C11": 265, "C12": 141, "C44": 15}}, "structure_in_PBEsol": {"point_group_within_0.04_Å": "m-3m", "in_words": "One Be has 8 Nb at 2.79 Å, and lies on a site of Nb, which in the perfect crystal has 8 neighbours at a mean 2.83 Å.", "nearest_atoms_Å": ["Be 0.00 0.00 0.00", "Nb 1.61 1.61 -1.61", "Nb -1.61 -1.61 1.61", "Nb 1.61 -1.61 -1.61", "Nb -1.61 1.61 1.61", "Nb -1.61 -1.61 -1.61", "Nb -1.61 1.61 -1.61", "Nb 1.61 1.61 1.61", "Nb 1.61 -1.61 1.61"]}, "Bader_charges_and_volumes_in_PBEsol": "Be +0.01 e and 10.5 Å³", "elastic_dipole_eV": {"PBEsol": [-8.0, -8.0, -8.0, 0.0, 0.0, 0.0], "r²SCAN": [-8.1, -8.1, -8.1, 0.0, 0.0, 0.0], "RPBE": [-7.6, -7.6, -7.6, 0.0, 0.0, 0.0]}, "relaxation_volume_Å3": {"PBEsol": -7.1, "r²SCAN": -7.4, "RPBE": -7.5}, "slopes_of_the_formation_energy": {"meV_per_%_of_biaxial_strain": {"(1 1 0)": {"PBEsol": 39, "r²SCAN": 38, "RPBE": 40}}, "meV_per_%_of_strain_under_uniaxial_stress": {"[1 0 0]": {"PBEsol": 24, "r²SCAN": 24, "RPBE": 23}}}, "agreement_of_the_methods": "Each of the defect's volumes and slopes has 3 methods. Of the 3 that aren't close to zero, they agree on every sign, and their range is a median 5% of the largest size.", "series_in_PBEsol": {"hydrostatic_pressure": {"volume_change_%": [-1.5, 0.0, 1.5], "pressure_GPa": [2.82, 0.0, -2.65], "defect": {"change_in_formation_energy_meV": [-125, 0, 116], "mean_distance_from_Be_to_its_8_nearest_Nb_Å": [2.771, 2.788, 2.805]}}, "biaxial_strain_on_(1 1 0)": {"strain_%": [-2.0, -1.0, 0.0, 1.0, 2.0], "stress_GPa": [-2.98, -1.47, 0.0, 1.09, 1.8], "volume_change_per_unit_strain": 0.49, "defect": {"change_in_formation_energy_meV": [-116, -52, 0, 28, 62], "mean_distance_from_Be_to_its_8_nearest_Nb_Å": [2.775, 2.782, 2.788, 2.793, 2.797]}}, "uniaxial_stress_along_[1 0 0]": {"strain_%": [-1.0, 0.0, 1.0], "stress_GPa": [-1.64, 0.0, 1.69], "volume_change_per_unit_strain": 0.3, "defect": {"change_in_formation_energy_meV": [-31, 0, 18], "mean_distance_from_Be_to_its_8_nearest_Nb_Å": [2.784, 2.788, 2.791]}}}, "run_times": ["PBEsol relaxation, in the DFT code (128 atoms): 68 s on 32 vCPUs (Intel Xeon).", "PBEsol relaxation and search for lower states of the perfect supercell, in the DFT code (128 atoms): 96 s on 32 vCPUs (AMD EPYC).", "PBEsol relaxation and search for lower states, in the DFT code, in which at least one calculation stopped for want of memory (128 atoms): 1,061 s on 32 vCPUs (Intel Xeon).", "PBEsol relaxation and search for lower states, in the DFT code (128 atoms): 1,775 s on 32 vCPUs (AMD EPYC).", "PBEsol relaxations and searches for lower states under strain of the perfect supercell, in the DFT code, 3 runs (128 atoms): 195 to 1,196 s each on 32 vCPUs (AMD EPYC).", "PBEsol relaxations and searches for lower states under strain, in the DFT code, in which at least one calculation stopped for want of memory, 5 runs (128 atoms): 582 to 2,959 s each on 32 vCPUs (AMD EPYC, AMD EPYC 9755).", "PBEsol relaxations and searches for lower states under strain, in the DFT code (128 atoms): 2,295 s on 32 vCPUs (AMD EPYC).", "r²SCAN relaxation and search for lower states of the perfect supercell, in the DFT code (128 atoms): 121 s on 32 vCPUs (AMD EPYC).", "r²SCAN relaxation and search for lower states, in the DFT code, in which at least one calculation stopped for want of memory (128 atoms): 1,177 s on 32 vCPUs (AMD EPYC 9755).", "r²SCAN relaxation and search for lower states, in the DFT code (128 atoms): 1,373 s on 32 vCPUs (AMD EPYC).", "RPBE relaxation and search for lower states of the perfect supercell, in the DFT code (128 atoms): 129 s on 32 vCPUs (AMD EPYC).", "RPBE relaxation and search for lower states, in the DFT code (128 atoms): 1,103 s on 32 vCPUs (AMD EPYC 9755)."]}